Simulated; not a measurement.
{"formula": "Au5Sb", "space_group": "P4/mmm", "property": "orbital make-up of the electronic states", "method": {"name": "r²SCAN, with Löwdin's projections of the states", "program": "our DFT code", "known_error": "In our tests on 61 crystals, our DFT code and VASP agreed within 0.05 eV on a centre and 1 point on a share nine times in ten, but another choice of orbitals often changes a share by 10 to 60% of itself, and typically moves a centre by 0.1 eV, or by 0.3 for an early metal's d and 0.7 for a metal's p."}, "notes": ["Our DFT code projects the states on free atoms' orbitals, made orthogonal by Löwdin's method, and our own script averages over energy, so counts and shares are approximate.", "A shell's centre is the mean energy of the middle 80% of its filled states, over all its element's atoms, and its marks are the means around their 10% and 90% points. Its count includes its share of the bonds, so a formally empty shell has one too.", "Energies are from the Fermi level, and states are counted down to −12 eV, or −17 for Sb 5s and Sb 5p. A shell may have gaps between its marks, so its centre is a mean and needn't be a level. Weight in a distant band can pull a mark far out, and the centre too.", "Densities of states are of both spins, and are converged to about 5%, except beside narrow peaks and in dips. Those at the Fermi level are averaged over about 0.1 eV, so beside a steep edge they take in its tail.", "These states are calculated without spin–orbit coupling, which would split Au 5d and Sb 5p."], "caution": "Some of these results are doubtful; see the notes after them.", "values": {"filled_shells": {"Au 5d": {"electrons_per_atom": 9.7, "centre_eV": -4.41, "lower_mark_eV": -6.2, "upper_mark_eV": -2.6}, "Sb 5s": {"electrons_per_atom": 1.9, "centre_eV": -9.32, "lower_mark_eV": -11.9, "upper_mark_eV": -2.1}, "Sb 5p": {"electrons_per_atom": 3.3, "centre_eV": -4.44, "lower_mark_eV": -7.6, "upper_mark_eV": -0.7}}, "states_at_the_fermi_level_per_eV_per_atom": 0.25, "mean_states_per_eV_per_atom_in_ranges_from_the_fermi_level": {"−1.5 to 0 eV": 0.33, "−0.3 to 0 eV": 0.26, "0 to 0.3 eV": 0.26, "0 to 1.5 eV": 0.33}, "shares_at_the_fermi_level_percent": {"Sb 5p": 27, "Au 5d": 24, "Sb 5s": 2, "the rest": 46}, "states_at_the_fermi_level_per_eV_per_atom_of_its_element": {"Au 5d": 0.072, "Sb 5s": 0.035, "Sb 5p": 0.41}}, "structure": {"cell": {"a": 3.637, "c": 8.617}, "sites": [["Au", "1a", 0, 0, 0], ["Au", "2g", 0, 0, 0.3254], ["Au", "2h", 0.5, 0.5, 0.1624], ["Sb", "1d", 0.5, 0.5, 0.5]], "relaxed_in": "r²SCAN", "starting_structure": "a calculated one from the Alexandria database"}, "ground_state": {"method": "r²SCAN", "program": "our DFT code", "energy_above_hull_meV_per_atom": 85, "magnetic_order": "none"}, "notes_on_the_results": {"notes": ["Within 1.5 eV of the Fermi level the density of states, per eV and atom and averaged over about 0.1 eV, is highest (0.46) at +1.15 eV. Within 1.5 eV of the Fermi level it is lowest (0.25) at +0.05 eV.", "The rest of the states lies in shells that aren't named, such as most elements' outer s, or in no orbital, as between the atoms. At the Fermi level it is so large that the named shells are a poor description. Most metals' empty p shells aren't projected on, so their neighbours' counts and shares take in part of that weight."]}, "run_times": {"this_property": ["Our DFT code, r²SCAN single point with density of states (6 atoms, 400 k-points, 2,592-point k-mesh for the density of states): 65 s on 4 vCPUs (Intel Xeon)."]}}